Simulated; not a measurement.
{"formula": "Pd2ZrAl", "space_group": "Fm-3m", "property": "electron–phonon coupling and superconductivity", "method": {"name": "An attempt at harmonic phonons and their coupling to the electrons by linear response in r²SCAN, without spin–orbit coupling", "program": "dft", "known_error": "In our tests, several metals that have been made had an imaginary phonon in PBEsol, and of the 48 that didn't, three had one in r²SCAN."}, "notes": ["The remaining notes are on the crystal's structure and ground state.", "A real form can lie above another if it is made at high pressure or temperature. DFT can also misrank two forms, as r²SCAN puts rutile above anatase, and hcp Co above bcc."], "caution": "The crystal's structure or ground state is in some doubt; see the notes after the results.", "values": {"electron_phonon_coupling_lambda": null, "superconducting_temperature_K": null}, "structure": {"cell": {"a": 6.423}, "sites": [["Pd", "8c", 0.25, 0.25, 0.25], ["Zr", "4a", 0, 0, 0], ["Al", "4b", 0.5, 0.5, 0.5]], "relaxed_in": "r²SCAN", "starting_structure": "a calculated one from the Materials Project"}, "ground_state": {"method": "r²SCAN", "program": "dft", "energy_above_hull_meV_per_atom": 27, "magnetic_order": "none"}, "notes_on_the_results": {"notes": ["No value is given. In r²SCAN it has an imaginary harmonic phonon, of 4.0i meV at q = (0.67, 0.67, 0) in the reciprocal axes of the cell that is given. The crystal may distort, or be held by its atoms' own motion, or the functional may be wrong. A mode this small can also come from too few k-points. In that phonon, Pd has 75% of the atoms' mean square displacement and Zr 20%. Of the mean square motion between Pd and its nearest neighbours (Al and Zr), 7% is along the bonds and the rest across them.", "The remaining notes are on the crystal's structure and ground state.", "The crystal lies 27 meV per atom above another structure of this formula, one from OQMD in space group P6_3/mmc."]}, "run_times": {"this_property": ["r²SCAN single point (4 atoms, 5×5×5 k-mesh): 3 s on 4 vCPUs (Intel Xeon 6975P-C).", "r²SCAN relaxation, 2 runs (4 atoms, 2 steps): 4 s (8×8×8 k-mesh) and 11 s (15×15×15 k-mesh) on 4 vCPUs.", "r²SCAN DFPT electron–phonon coupling with its ground state, Boltzmann resistivity and Eliashberg equations, stopped early after an imaginary phonon (4 atoms, 9×9×9 k-mesh, 3×3×3 q-mesh): 41 s on 16 vCPUs (AMD EPYC).", "Together these used 12 vCPU-minutes."]}}